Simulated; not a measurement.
{"formula": "Mn2SiO4", "space_group": "Pnma", "property": "effective masses", "method": {"name": "r²SCAN+U without spin–orbit coupling or phonons, as the bare bands' conductivity masses, averaged over each edge's carriers at 300 K", "program": "The DFT code and BoltzTraP2 26.3.1"}, "notes": ["A carrier's mass is the harmonic mean over directions.", "The distance to the next band is the least at one k-point, among the states within 0.1 eV of the edge.", "The moments are held in their order, which a real crystal may have lost at 300 K. Another order, even of nearly the same energy, can halve or double a heavy mass.", "These masses can depend strongly on the U, and with the same U two codes differed by a quarter in one of our tests. Real carriers in such a crystal may hop as small polarons, which are left out.", "Coordinates of k are in the reciprocal axes of the conventional cell.", "The remaining notes are on the crystal's structure and ground state.", "In our tests on oxides of divalent Mn or Ni, the gap in r²SCAN with a U was mostly too narrow, by up to 1.8 eV.", "r²SCAN+U can choose the wrong magnetic order, or give one to a crystal that really has none."], "caution": "Some of these results are doubtful; see the notes after them.", "values": {"electron_mass_mₑ": 0.44, "electron_masses_by_direction_mₑ": {"along b": 0.43, "along c": 0.44, "along a": 0.46}, "electron_density_of_states_mass_mₑ": 0.43, "effective_density_of_conduction_states_at_300_K_per_cm3": 7.2e+18, "conduction_bottom_at": "Γ", "distance_to_the_next_conduction_band_of_its_spin_eV": 0.98, "hole_mass_mₑ": 3.5, "hole_masses_by_direction_mₑ": {"along b": 1.7, "along c": 4.1, "along a": 39}, "hole_density_of_states_mass_mₑ": 4.4, "effective_density_of_valence_states_at_300_K_per_cm3": 2.4e+20, "valence_top_at": "zone-boundary point k = (0.5, 0, 0)", "distance_to_the_next_valence_band_of_its_spin_eV": 0.03}, "structure": {"cell": {"a": 10.586, "b": 6.273, "c": 4.903}, "sites": [["Mn", "4a", 0, 0, 0], ["Mn", "4c", 0.219, 0.25, 0.486], ["Si", "4c", 0.4034, 0.25, 0.9269], ["O", "4c", 0.0467, 0.25, 0.7105], ["O", "4c", 0.4063, 0.25, 0.2575], ["O", "8d", 0.164, 0.5415, 0.2867]], "relaxed_in": "r²SCAN+U (U = 1.7 eV on Mn)", "starting_structure": "a measured one from the Crystallography Open Database"}, "ground_state": {"method": "r²SCAN+U", "program": "dft", "energy_above_hull_meV_per_atom": 0, "magnetic_order": "antiferromagnetic"}, "notes_on_the_results": {"notes": ["The valence band comes within 0.02 eV of its top at Γ too."], "on_the_method": {"known_error": "We have no test on magnets or on bands as narrow as its holes', whose masses depend strongly on the functional and the U, and whose real carriers often hop as small polarons."}}, "run_times": {"this_property": ["r²SCAN+U single point with band energies, 6 runs (28 atoms, 120 k-points, spin-polarised): from 31 s (bands at 41 k-points) to 76 s (bands at 255 k-points) on 16 vCPUs, summing to 5.0 min.", "BoltzTraP2, band interpolation and Boltzmann transport (28 atoms, 14 bands, 607 irreducible k-points): 26 s on 4 vCPUs (AMD EPYC).", "Together these used 83 vCPU-minutes."]}}